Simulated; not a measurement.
{"property": "migration barrier of a dopant or an impurity", "host": "Si3N4", "host_structure": "β-phase", "guest": "Al", "defect": "interstitial Al", "charge": 1, "unpaired_electrons": 0, "choice_of_charge": "A rough first look in r²SCAN tried the charges +3 and +1. This one was taken as the lowest of those over part of the gap. It needn't be the stable one at a given Fermi level.", "definition": "The highest point of the lowest path that was found on which the guest can travel without end in at least one direction, counted from the defect's lowest form (a form is a relaxed local minimum), at a fixed charge and spin. As for diffusion in equilibrium, the path needn't pass through that form, though a guest that starts there has to get out of it first. The guest may take a host atom's site while that atom stays beside it (within 3.3 Å for the lowest form, unless the path has a lower one, and about 4.3 Å on the way, or 0.3 Å more in the larger cell). It leaves out the energy to form the defect, and any trapping at others.", "method": "Plane-wave PAW DFT in our DFT code, on the host's r²SCAN lattice, with the supercell fixed and all atoms free. Forms were relaxed from many starts and joined by climbing-image elastic bands, in r²SCAN at 420 eV, in 126 sites with one mean-value k-point. The search then went on from its low forms and hops in 280 sites with the Γ point. In all it took 80 relaxations and 71 bands in r²SCAN. r²SCAN's barrier is from single points on the deciding structures, at 520 eV with one mean-value k-point. HSE06's adds to each of those the change from r²SCAN to HSE06 in the 126-site cell, where both relaxed the forms and the bands. HSE06 had no search of its own. The barrier has no spin polarisation. Single points at 420 eV, with the searches' k-points, then tested the lowest form and the highest saddle against r²SCAN's triplet and, if that lay under 2.5 eV above, against a start with opposite spins. Warnings about magnetism can come from those. A charged cell has a uniform background, and no correction, which would nearly cancel in a barrier. There is no zero-point, thermal, spin–orbit or added dispersion term.", "known_errors": "Against measured barriers of interstitials, r²SCAN missed 13 in covalent semiconductors, mostly silicon, by 0.11 eV on average (at worst 0.75 too low); 5 of H, Li and He in TiO₂, SnO₂ and In₂O₃ by 0.42 eV on average (at worst 1.15 too low); and 10 loosely measured ones, most in nitrides, by 0.43 eV on average (at worst 1.15 too low). HSE06 did about as well. None was of a halogen or in HfO₂, ZrO₂ or Al₂O₃, and a measured barrier can include trapping or be along a harder direction. The search can miss a lower form or path. A second one, with other random starts and twice the effort, moved 3 of 97 barriers by over 0.1 eV. VASP, on the same structures, came within 0.02 eV of 18 r²SCAN barriers of closed-shell defects in hosts with a gap, on average, and 0.11 at worst.", "migration_barrier_eV": {"r2SCAN": 0.58, "HSE06": 0.41}, "r2SCAN_barrier_is_for_travel": "along [0 0 1]", "directions": {"about": "These are r²SCAN's as relaxed, and those by extent count from form A. Directions and planes are in the conventional cell, and stand for their equivalents, which together may span more dimensions than one path does. All but the lowest had a lighter search, and so are upper bounds.", "r2SCAN_barriers_by_extent_of_travel_eV": {"along [0 0 1]": 0.58}}, "path": {"about": "Structures and energies here are r²SCAN's as relaxed, before the final single points, and energies count from form A. A letter stands for all of a form's copies by symmetry, and a hop may be taken either way. Up to five of the lowest forms are listed, with those on the path. Other atoms than those named may lie well off their sites.", "forms": {"A": {"r2SCAN_energy_eV": 0.0, "is": "Al 0.9 Å from a site of Si, with a displaced Si atom 2.6 Å from it. Nearest to the guest are 4 N at 1.74 to 2.02 Å."}, "B": {"r2SCAN_energy_eV": 0.05, "is": "Al 0.3 Å from a site of Si, with a displaced Si atom 2.4 Å from it. Nearest to the guest are 4 N at 1.72 to 2.00 Å."}, "C": {"r2SCAN_energy_eV": 0.57, "is": "Al between the sites. Nearest to the guest are 3 N at 2.48 to 2.49 Å, 6 N at 2.75 to 2.85 Å, 3 Si at 2.76 to 2.77 Å and 3 Si at 3.05 to 3.06 Å."}, "D": {"r2SCAN_energy_eV": 0.69, "is": "Al on a site of Si, with a displaced Si atom 2.9 Å from it. Nearest to the guest are 4 N at 1.79 to 1.95 Å."}, "E": {"r2SCAN_energy_eV": 2.89, "is": "Al 0.3 Å from a site of Si, with a displaced Si atom 2.5 Å from it. Nearest to the guest are 3 N at 1.77 to 1.82 Å and 1 N at 2.09 Å."}}, "hops": [{"hop": 1, "between": ["C", "C"], "largest_moves": "Al by 1.6 Å", "r2SCAN_energies_along_it_eV": [0.57, 0.57, 0.58, 0.57, 0.57], "is_the_highest": true}], "a_sequence_of_hops_that_repeats": [1], "at_the_highest_saddle": "Nearest to the guest are 6 N at 2.55 to 2.56 Å and at least 6 Si at 2.85 Å.", "r2SCAN_top_of_the_lowest_path_found_that_passes_through_A_as_relaxed_eV": 3.25}, "r2SCAN_as_relaxed_by_sites_in_the_supercell_eV": {"126": 0.57, "280": 0.58, "126, for the larger cell's form and saddle": 0.57}, "structures": {"about": "The cells are the host's r²SCAN ones. The atoms are those within 4.5 Å of the guest, in Å from it, as r²SCAN relaxed them. The saddle needn't lie beside the lowest form.", "space_group": "P6_3/m (176)", "conventional_cell_ang": [[7.605, 0.0, 0.0], [-3.803, 6.587, 0.0], [0.0, 0.0, 2.906]], "supercell_ang": [[0.0, 0.0, 14.528], [15.211, 0.0, 0.0], [-7.606, 13.173, 0.0]], "lowest_form": ["Al 0.00 0.00 0.00", "N -0.81 1.54 0.00", "N 0.98 -0.65 -1.42", "N 0.98 -0.65 1.42", "N -1.81 -0.90 0.00", "Si -2.35 0.86 0.00", "Si 2.54 -0.39 0.00", "N 2.25 1.40 0.00", "Si 1.01 -2.42 -1.48", "Si 1.01 -2.42 1.48", "Si 0.84 0.37 2.88", "Si 0.84 0.37 -2.88", "Si -1.96 -1.94 1.47", "Si -1.96 -1.93 -1.48", "Si -0.42 3.18 0.00", "N -0.58 1.39 2.86", "N -0.58 1.39 -2.86", "N -0.60 -2.99 -1.45", "N -0.60 -2.99 1.45", "N 1.80 -2.88 0.00", "N -1.97 -0.98 2.90", "N -1.97 -0.98 -2.90", "N -3.12 1.15 1.49", "N -3.12 1.15 -1.49", "Si -2.19 0.75 2.91", "Si -2.19 0.75 -2.91", "Si 3.02 1.97 1.46", "Si 3.02 1.97 -1.46", "N 2.21 1.42 2.89", "N 2.21 1.42 -2.89", "N 0.42 3.65 1.45", "N 0.42 3.65 -1.45", "Si -0.38 3.12 2.89", "Si -0.38 3.12 -2.89", "N -1.99 3.91 0.00", "N 1.85 -2.80 2.93", "N 1.85 -2.80 -2.93", "N 0.85 -0.57 4.34", "N 0.85 -0.57 -4.34"], "highest_saddle": ["Al 0.00 0.00 0.00", "N 2.44 -0.19 -0.71", "N 1.39 2.02 0.71", "N -1.06 2.21 -0.71", "N 1.06 -2.21 0.71", "N -1.39 -2.02 -0.71", "N -2.45 0.19 0.71", "Si 2.26 1.57 -0.74", "Si 0.22 -2.75 -0.74", "Si 2.49 -1.18 0.74", "Si -2.49 1.18 -0.74", "Si -0.22 2.75 0.74", "Si -2.27 -1.57 0.74", "N 1.37 1.97 -2.16", "N 1.02 -2.17 -2.16", "N -2.39 0.20 -2.16", "N 2.39 -0.20 2.17", "N -1.02 2.17 2.17", "N -1.37 -1.97 2.17", "Si 2.44 -1.16 -2.18", "Si -0.22 2.69 -2.18", "Si -2.22 -1.53 -2.18", "Si 2.22 1.53 2.18", "Si 0.22 -2.69 2.18", "Si -2.44 1.16 2.18", "N 2.39 -0.21 -3.63", "N -1.02 2.17 -3.63", "N -1.37 -1.97 -3.63", "N 1.37 1.96 3.63", "N 1.01 -2.17 3.63", "N -2.39 0.21 3.63", "N 3.84 2.21 -0.73", "N 3.84 -2.22 0.73", "N 0.00 -4.43 -0.73", "N 0.00 4.43 0.73", "N -3.84 2.22 -0.73", "N -3.84 -2.21 0.73"]}, "warnings_in_any_run_including_those_set_aside": {"cutoff_below_recommended": "The cutoff of 420 eV is below the recommended 500 eV.", "neb_end_point": "The last end point is at least 0.653 eV higher than another geometry on the same side of the energy maximum, so the barrier from this end point is underestimated.", "lost_moment": "An atom or the cell lost its initial magnetic moment."}, "run_times": ["a first look at one charge, with several r²SCAN relaxations side by side, in our DFT code (127 atoms): 186 s on 16 vCPUs (AMD EPYC).", "a stretch of the search, which is many r²SCAN relaxations and elastic bands, in our DFT code, 4 runs (127 to 281 atoms): 1,024 to 6,394 s each on 16 vCPUs (AMD EPYC).", "r²SCAN single point, in our DFT code, 2 runs (127 atoms): 19 to 23 s each on 16 vCPUs (AMD EPYC).", "r²SCAN single point, at the higher cutoff and on the finer mesh, in our DFT code, 3 runs (281 atoms): 48 to 75 s each on 16 vCPUs (AMD EPYC).", "relaxations in r²SCAN and then in HSE06, in our DFT code, 2 runs (127 atoms): 74 to 89 s each on 16 vCPUs (AMD EPYC).", "elastic bands in r²SCAN and then in HSE06, with their ends' relaxations, in our DFT code (127 atoms): 581 s on 16 vCPUs (Intel Xeon).", "HSE06 single point, in our DFT code (127 atoms): 79 s on 16 vCPUs (AMD EPYC).", "r²SCAN single points that test a closed shell against spin-polarised states, in our DFT code (281 atoms): 205 s on 16 vCPUs (AMD EPYC).", "r²SCAN and HSE06 single points that test a closed shell against spin-polarised states, in our DFT code, 2 runs (127 atoms): 232 to 281 s each on 16 vCPUs (AMD EPYC)."]}